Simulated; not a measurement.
{"formula": "Rb2Cr2O7", "space_group": "C2/c", "property": "dielectric response", "method": {"name": "r²SCAN perturbation theory, at 0 K", "program": "dft", "known_error": "In our tests against measurements, in r²SCAN, electronic permittivities under 5, in transition metals' compounds, were typically 10% off (4 crystals), and static ones under 20 were 4% off (85, mostly measured at room temperature)."}, "notes": ["The indices and the reflectance, at normal incidence, hold well below the gap and above the vibrations, and the polarisability is by Clausius and Mossotti's relation. A single permittivity is a mean over directions, and the single index and the reflectance follow from the mean electronic permittivity. The principal indices are listed lowest first, and the birefringence is their spread.", "Tensors have x along a and y in the plane of a and b, and a Born tensor is that of the atom at its site's listed position, with a row for each direction of the field. An element's sites are numbered in the structure's order.", "The listed frequencies are harmonic, at Γ and transverse, with each degenerate set given once. Stability away from Γ wasn't calculated.", "The remaining notes are on the crystal's structure and ground state.", "In a chromate or an alkali metal's vanadate, the gap in r²SCAN can be too wide, as four were by 15 to 23% in our tests."], "values": {"static_permittivity": 6.25, "electronic_permittivity": 2.76, "ionic_permittivity": 3.48, "refractive_index": 1.66, "principal_refractive_indices": [1.623, 1.646, 1.717], "birefringence": 0.093, "reflectance_below_the_gap": 0.062, "electronic_polarisability_Å3_per_formula_unit": 17.3, "static_permittivity_tensor": [[7.24, 0, 0.08], [0, 5.76, 0], [0.08, 0, 5.74]], "electronic_permittivity_tensor": [[2.88, 0, 0.11], [0, 2.64, 0], [0.11, 0, 2.77]], "born_charges_e": [{"site": "Rb", "mean": 1.38, "tensor": [[1.35, -0.08, -0.11], [-0.13, 1.43, 0.01], [-0.03, -0.09, 1.36]]}, {"site": "Cr", "mean": 2.88, "tensor": [[3.22, -0.52, 0.4], [0.26, 2.43, 0.19], [0.28, -0.36, 2.98]]}, {"site": "O1", "mean": -1.6, "tensor": [[-2.79, 0, -1.58], [0, -0.59, 0], [-1.47, 0, -1.43]]}, {"site": "O2", "mean": -1.13, "tensor": [[-0.77, -0.21, 0.32], [-0.28, -1.04, 0.68], [0.5, 0.93, -1.58]]}, {"site": "O3", "mean": -1.16, "tensor": [[-1.12, 0.68, 0.66], [0.47, -1.05, -0.54], [0.47, -0.49, -1.31]]}, {"site": "O4", "mean": -1.17, "tensor": [[-1.28, -0.76, -0.49], [-0.8, -1.48, -0.48], [-0.48, -0.48, -0.73]]}], "infrared_active_frequencies_cm-1": [42, 57, 68, 71, 87, 93, 94, 104, 129, 134, 141, 143, 234, 242, 243, 342, 381, 381, 387, 388, 404, 412, 596, 779, 948, 973, 974, 983, 1000, 1006], "permittivity_that_each_adds": [0.42, 0.08, 0.83, 0.32, 0.12, 0.38, 0.26, 0.27, 0.04, 0.14, 0.03, 0.11, 0.0, 0.0, 0.0, 0.0, 0.01, 0.0, 0.02, 0.01, 0.01, 0.0, 0.01, 0.2, 0.01, 0.02, 0.11, 0.0, 0.05, 0.02], "other_optical_frequencies_cm-1": [23, 42, 48, 53, 60, 71, 76, 85, 85, 90, 115, 125, 133, 137, 141, 232, 237, 242, 342, 380, 387, 393, 398, 408, 412, 601, 783, 949, 970, 980, 984, 1003, 1009], "highest_polar_longitudinal_frequency_cm-1": 1040}, "measured": ["Measured on Rb2Cr2O7 (phase not stated): refractive index 1.74 (at 589 nm, middle principal value).", "Measured on Rb2Cr2O7 (phase not stated): refractive index 1.824 (at 589 nm, greatest principal value)."], "structure": {"cell": {"a": 13.326, "b": 7.605, "c": 7.712, "beta": 91.57}, "sites": [["Rb", "8f", 0.1461, 0.1453, 0.3516], ["Cr", "8f", 0.101, 0.3289, 0.859], ["O", "4e", 0, 0.5632, 0.25], ["O", "8f", 0.0585, 0.2016, 0.0073], ["O", "8f", 0.1583, 0.2093, 0.7203], ["O", "8f", 0.1763, 0.4737, 0.9397]], "relaxed_in": "r²SCAN", "starting_structure": "a measured one from the Crystallography Open Database"}, "ground_state": {"method": "r²SCAN", "program": "dft", "energy_above_hull_meV_per_atom": 0, "magnetic_order": "none"}, "notes_on_the_results": {"notes": ["Of the 3.48 that the ions add to the mean permittivity, 0.83 comes from the vibration at 68 cm⁻¹ (kinetic energy 56% O, 31% Rb and 13% Cr), 0.42 from that at 42 cm⁻¹ (57% Rb, 28% O and 16% Cr) and 0.38 from that at 93 cm⁻¹ (62% Rb, 23% O and 15% Cr). The polar vibrations' mean frequency, weighted by what each adds and taken over inverse squares, is 74 cm⁻¹.", "The lowest optical vibration's kinetic energy is 53% Rb, 31% O and 16% Cr, and the highest one's 68% O and 32% Cr.", "The structure's symmetry forbids piezoelectricity."]}, "run_times": {"this_property": ["r²SCAN DFPT Γ-point phonons, permittivity and Born charges with their ground state (22 atoms, 3×3×3 k-mesh, further k-points of its own for the field's response): 5.9 min on 4 vCPUs (Intel Xeon Platinum 8175M)."]}}